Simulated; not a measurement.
{"material": "amorphous Hf₅₀La₅₀ oxide", "family": "amorphous high-κ oxides", "design": {"base": "La", "second": "Hf", "second_percent": 50, "third": null, "third_percent": 0, "fourth": null, "fourth_percent": 0, "nitrogen": 0}, "nominal_atomic_percent": {"Hf": 18.18, "La": 18.18, "O": 63.64}, "method": "One cell of this glass, which learned potentials quenched from the melt and DFT then relaxed. One cell's values scatter about the glass's. Springs kept the hot anions from pairing. So fast a quench leaves more disorder than a real glass has, and the composition may really crystallise or unmix. VASP then calculated the cells in r²SCAN+rVV10 at one k-point, without spin. A cell counts as relaxed if no force is over 0.15 eV/Å. A learned potential proposes how the ions follow a strain or a field, and directions in which it slides are pinned. That can leave one cell's modulus a fifth too high. The moduli are Voigt's averages, an upper bound. Neighbours are counted within 1.32 times the cation's usual distance to its three nearest anions, and their means are over the cations. The mean bond length averages each kind of bond's median. The formation energy is from the elements' crystals and molecules, whose runs had their own cutoff and k-meshes, with no correction. The electrons' responses are plain r²SCAN's. The spectrum is of independent electrons on a finer mesh, with the empty bands raised by HSE06's shift. Tauc's line is fitted where α is 30,000 to 200,000 per cm, and no gap is given where it ends well below the cells' lowest transitions. The index is at 633 nm, from ε∞ in a finite field, with that spectrum's dispersion.", "check_against_measurements": {"summary": "Against measurements on dense films and bulk glasses of oxides and oxynitrides, this method's mean error, and its root-mean-square error in a change, were: density 1% low and 5% (45 cases); Young's modulus 18% low and 21% (29 cases); index 1% high and 3% (34 cases); dielectric constant κ 3% low and 37% (76 cases); Tauc gap 13% low and 23% (31 cases, and 1 with no value). Over amorphous materials of all sorts, they were 1% high and 2% for 50 bond lengths, and 1% high and 13% for 53 coordination numbers. No formation energy or thermal conductivity was compared.", "properties": {"density": {"bar": "met", "least_change_taken_as_resolved": "12%"}, "Young's modulus": {"bar": "missed, with an error in a change of 21% (23% among films), against a bar of 11% and 64% for predicting no change", "least_change_taken_as_resolved": "26%"}, "refractive index": {"bar": "missed, with an error in a change of 4.1% among films, against a bar of 3.5% and 19% for predicting no change", "least_change_taken_as_resolved": "7%"}, "dielectric constant κ": {"bar": "missed, with an error in a change of 37% (45% among films), against a bar of 15% and 90% for predicting no change", "least_change_taken_as_resolved": "57%"}, "Tauc gap": {"bar": "missed, with an error in a change of 23%, against a bar of 9% and 39% for predicting no change", "least_change_taken_as_resolved": "26%"}, "mean bond length": {"bar": "missed, with an error in a change of 2.7% among films, against a bar of 2% and 22% for predicting no change", "least_change_taken_as_resolved": "4%"}, "mean coordination number": {"bar": "missed, with an error in a change of 13% (15% among films), against a bar of 10% and 69% for predicting no change", "least_change_taken_as_resolved": "17%"}}}, "known_limit": "In the comparison with measurements, five of nine films with much La or Zr had a calculated κ of 1.6 to 1.8 times the measured one, though two of LaLuO₃ had a third too little. So a rise in κ that comes from adding either may not be real.", "atoms_in_the_cell": {"Hf": 18, "La": 18, "O": 63}, "density_g_per_cm3": 7.449, "youngs_modulus_gpa": 110.608, "mean_coordination": 6.5, "mean_bond_length_angstrom": 2.298, "formation_energy_ev_per_atom": -3.764, "static_dielectric_constant": 20.73, "refractive_index": 2.031, "tauc_gap_ev": 5.508, "bulk_modulus_gpa": 104.085, "shear_modulus_gpa": 41.805, "electronic_dielectric_constant": 4.01, "hse06_gap_between_levels_at_gamma_ev": 5.32, "failures": [], "structure_from_the_learned_potential": {"cubic_cell_side_angstrom": 11.457, "positions_angstrom": {"Hf": [[7.236, 7.558, 3.04], [0.113, 9.019, 7.598], [7.851, 4.441, 2.78], [5.52, 3.536, 0.538], [6.468, 1.279, 2.48], [3.279, 4.381, 9.924], [6.605, 10.719, 4.609], [2.922, 9.157, 10.266], [0.362, 0.886, 6.161], [3.658, 7.033, 7.93], [8.513, 0.136, 8.128], [9.032, 5.662, 0.212], [9.005, 10.523, 1.537], [1.709, 4.005, 6.434], [8.837, 8.464, 9.383], [0.604, 0.412, 3.049], [2.352, 1.018, 8.862], [1.242, 7.293, 4.937]], "La": [[5.068, 1.789, 6.469], [9.073, 2.241, 0.341], [6.235, 8.703, 7.188], [0.689, 6.36, 9.594], [2.898, 10.101, 6.157], [2.409, 1.859, 0.648], [8.809, 2.197, 5.24], [5.624, 7.06, 11.027], [10.788, 3.042, 8.795], [4.796, 5.1, 5.119], [9.534, 5.917, 6.641], [11.249, 10.967, 10.393], [3.724, 9.52, 2.14], [11.444, 8.101, 1.588], [11.392, 4.23, 3.274], [7.065, 3.797, 8.781], [9.688, 9.738, 4.72], [5.844, 0.267, 10.478]], "O": [[9.551, 9.47, 11.261], [9.415, 1.036, 9.74], [2.165, 11.345, 1.908], [1.774, 0.423, 4.749], [7.967, 7.09, 10.598], [4.733, 9.343, 11.185], [1.328, 2.258, 7.543], [6.848, 1.309, 8.259], [10.866, 7.753, 5.79], [3.685, 0.411, 7.569], [0.141, 4.983, 7.52], [10.02, 1.236, 7.136], [2.04, 5.482, 5.052], [4.97, 1.501, 0.967], [1.785, 7.864, 6.962], [0.121, 10.209, 5.939], [8.157, 11.221, 3.322], [2.073, 8.666, 0.636], [0.804, 2.284, 2.304], [8.107, 7.582, 7.663], [10.546, 0.766, 4.511], [7.091, 4.843, 0.792], [6.773, 5.775, 3.95], [3.0, 5.059, 7.93], [8.012, 10.962, 6.199], [3.718, 9.063, 8.337], [0.288, 3.035, 5.333], [5.447, 10.965, 2.963], [1.082, 11.092, 7.939], [7.167, 8.73, 4.723], [9.736, 4.189, 1.534], [1.319, 4.262, 10.196], [9.959, 10.034, 8.439], [0.257, 6.639, 3.297], [10.421, 0.433, 1.069], [3.66, 2.437, 9.626], [5.118, 10.473, 5.871], [6.476, 1.383, 4.599], [7.412, 10.0, 9.078], [10.773, 6.593, 11.441], [10.993, 10.099, 2.777], [8.222, 2.369, 2.636], [8.586, 6.325, 2.15], [0.981, 8.914, 9.497], [3.103, 6.837, 10.017], [2.386, 8.656, 4.096], [2.807, 11.183, 10.395], [7.459, 0.229, 0.823], [9.197, 4.215, 10.235], [6.773, 2.454, 10.794], [5.305, 4.758, 10.249], [5.915, 3.368, 2.585], [8.93, 3.811, 7.355], [3.436, 3.244, 5.702], [3.537, 3.984, 0.524], [5.499, 7.068, 8.695], [6.014, 3.934, 6.677], [10.444, 7.476, 8.504], [9.234, 4.35, 4.356], [4.541, 7.176, 6.135], [5.645, 7.83, 1.966], [0.804, 1.565, 10.24], [8.806, 8.777, 2.522]]}}, "structure_relaxed_by_dft": {"cubic_cell_side_angstrom": 11.443, "positions_angstrom": {"Hf": [[7.217, 7.549, 3.047], [0.112, 9.012, 7.581], [7.835, 4.442, 2.775], [5.505, 3.53, 0.544], [6.457, 1.263, 2.467], [3.264, 4.4, 9.935], [6.598, 10.703, 4.604], [2.924, 9.142, 10.243], [0.359, 0.896, 6.139], [3.645, 7.005, 7.897], [8.511, 0.134, 8.123], [9.013, 5.662, 0.21], [9.0, 10.503, 1.537], [1.716, 3.998, 6.43], [8.829, 8.466, 9.375], [0.585, 0.418, 3.022], [2.361, 1.019, 8.852], [1.256, 7.29, 4.924]], "La": [[5.074, 1.759, 6.468], [9.062, 2.239, 0.343], [6.224, 8.678, 7.175], [0.676, 6.356, 9.593], [2.891, 10.102, 6.156], [2.4, 1.868, 0.633], [8.792, 2.201, 5.243], [5.625, 7.049, 11.012], [10.783, 3.033, 8.779], [4.791, 5.053, 5.086], [9.521, 5.91, 6.625], [11.252, 10.953, 10.39], [3.727, 9.51, 2.133], [0.005, 8.096, 1.594], [11.371, 4.231, 3.276], [7.053, 3.805, 8.772], [9.66, 9.731, 4.718], [5.807, 0.258, 10.443]], "O": [[9.546, 9.456, 11.242], [9.411, 1.039, 9.729], [2.147, 11.329, 1.894], [1.77, 0.424, 4.741], [7.95, 7.091, 10.59], [4.74, 9.355, 11.153], [1.354, 2.246, 7.524], [6.853, 1.329, 8.241], [10.857, 7.754, 5.769], [3.776, 0.376, 7.666], [0.151, 4.983, 7.517], [10.015, 1.231, 7.132], [2.031, 5.463, 5.04], [4.945, 1.504, 0.962], [1.786, 7.847, 6.951], [0.11, 10.207, 5.925], [8.133, 11.21, 3.301], [2.084, 8.63, 0.625], [0.799, 2.296, 2.299], [8.105, 7.565, 7.653], [10.527, 0.776, 4.486], [7.072, 4.845, 0.787], [6.762, 5.775, 3.957], [2.986, 5.026, 7.925], [8.01, 10.966, 6.188], [3.72, 9.032, 8.32], [0.277, 3.028, 5.337], [5.436, 10.943, 2.959], [1.127, 11.073, 7.892], [7.182, 8.718, 4.733], [9.706, 4.192, 1.542], [1.308, 4.256, 10.214], [9.954, 10.031, 8.428], [0.273, 6.623, 3.29], [10.429, 0.435, 1.08], [3.642, 2.436, 9.664], [5.104, 10.46, 5.855], [6.472, 1.373, 4.591], [7.397, 9.992, 9.07], [10.751, 6.602, 11.432], [10.954, 10.088, 2.76], [8.202, 2.364, 2.624], [8.558, 6.321, 2.143], [0.986, 8.915, 9.477], [3.096, 6.806, 9.992], [2.386, 8.664, 4.084], [2.754, 11.155, 10.396], [7.445, 0.213, 0.81], [9.19, 4.23, 10.216], [6.772, 2.455, 10.796], [5.29, 4.752, 10.244], [5.907, 3.372, 2.59], [8.92, 3.808, 7.344], [3.435, 3.216, 5.702], [3.527, 4.008, 0.555], [5.49, 7.039, 8.671], [6.008, 3.919, 6.664], [10.431, 7.478, 8.499], [9.208, 4.358, 4.361], [4.531, 7.145, 6.111], [5.627, 7.818, 1.964], [0.802, 1.57, 10.208], [8.788, 8.76, 2.518]]}}, "run_times": ["melt and quench on the learned potential PET-MAD-S 1.6, 6 runs (99 atoms): 11,687 to 22,250 s each on 4 vCPUs (AMD EPYC).", "r²SCAN+rVV10 relaxation in VASP, 6 runs (99 atoms): 528 to 6,086 s each on 16 vCPUs (AMD EPYC, Intel Xeon).", "r²SCAN response to a field in VASP, 4 runs (99 atoms): 1,940 to 4,527 s each on 16 vCPUs (AMD EPYC, Intel Xeon).", "r²SCAN+rVV10 force constants in VASP, 4 runs (99 atoms): 1,030 to 1,768 s each on 16 vCPUs (AMD EPYC, Intel Xeon).", "r²SCAN+rVV10 elastic constants in VASP, 6 runs (99 atoms): 1,671 to 4,473 s each on 16 vCPUs (AMD EPYC, Intel Xeon).", "HSE06 levels in VASP, 4 runs (99 atoms): 299 to 805 s each on 16 vCPUs (AMD EPYC, Intel Xeon).", "r²SCAN optical spectrum in VASP, 4 runs (99 atoms): 818 to 1,587 s each on 16 vCPUs (AMD EPYC, Intel Xeon)."]}